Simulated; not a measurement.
{"material": "A free film of monoclinic (P2₁/c) ZrO2 with (-101) faces, 8 layers of cations thick, at its crystal's own lattice, with 2 × (H2O taken up) on each face of the cell", "series": ["A free film of monoclinic (P2₁/c) ZrO2 with (-101) faces, 8 layers of cations thick, at its crystal's own lattice, with both faces ended alike. What changes is the ending.", "A free film of a compound in the phase monoclinic (P2₁/c) with (-101) faces, 8 layers of cations thick, at its crystal's own lattice, with 2 × (H2O taken up) on each face of the cell. What changes is the compound.", "A free film of ZrO2 with faces that come from the fluorite cube's {110}, 8 layers of cations thick, at its crystal's own lattice, with 2 × (H2O taken up) on each face of the cell. What changes is the phase and its face.", "A free film of monoclinic (P2₁/c) ZrO2 with (-101) faces, 8 layers of cations thick, at its crystal's own lattice, with n × (H2O taken up) on each face of the cell. What changes is the number n."], "method": "Plane-wave PAW DFT in VASP 6.6.1, with static nuclei and a 600 eV cutoff, on a neutral periodic film of Zr16O36H8 with 14 Å of vacuum and a dipole correction. It was cut from the crystal's r²SCAN+rVV10 structure (indexed on a cell of 5.130, 5.234 and 5.291 Å at 90.0°, 99.1° and 90.0°), with a face of 5.234 × 6.760 Å at 90.0°. Energies are on a 2×1 k-mesh that is shifted off Γ. Levels are on a 2×2 one with Γ, which can miss a band's edge, and so are HSE06's energies, as differences from r²SCAN+rVV10's. One-shot HSE06 is HSE06's energy and levels on r²SCAN+rVV10's orbitals, without self-consistency. There is no vibrational energy, substrate or electrode. The learned potential PET-MAD, with an electrostatic term of ours, relaxed 543 arrangements of a face on 1 cut of the crystal, with the inside held, and then 48 whole films. With its steps, r²SCAN+rVV10 relaxed 3 structures, and this is the lowest that keeps the phase. The others ended +0.07 and +0.14 eV from it. No larger cell was searched, and no other phase unless the film fell into it. Every atom was free, with no symmetry. The other functionals' values are single points on that structure and on its crystal's. By our own marks, a film keeps its phase if at most a twentieth of its middle layers' bonds break, as few are new, and as vectors they lie within 0.42 Å of the crystal's on average. A bond that moves by over 1.2 Å counts as broken.", "known_errors": ["r²SCAN+rVV10's adsorption energies of water, with no vibrations, against 10 heats measured on oxides' powders: 39% off on average (our mark is 25%), and 10 are too large in size; the changes between them are 59% off (mark 50%), and 26 of 33 go the right way. This missed our marks.", "r²SCAN+rVV10's adsorption energies of water and ammonia, with no vibrations, against 6 from thermal desorption off single faces of TiO2 and MgO: 24% off on average (our mark is 25%), and 5 are too large in size; the changes between them are 40% off (mark 50%), and 6 of 6 go the right way. This met our marks.", "r²SCAN+rVV10's surface energies with water, against 7 measured on powders: 62% off on average (our mark is 25%), and 0 are too large in size; the changes between them are 92% off (mark 50%), and 13 of 17 go the right way. This missed our marks.", "The crystals' ionisation energies in HSE06, one-shot or self-consistent, against 9 from photoemission on oxides and GaN: 7% off on average (our mark is 10%), and 3 are too large in size; the changes between them are 71% off (mark 50%), and 24 of 27 go the right way. This missed our marks.", "A search with twice the effort, from another seed, found a lower form, by over 0.02 J/m², in 3 of 34 films with an ending or moved ions that keep their phase. The largest gain was 0.09 J/m², or 8% of their mean surface energy.", "The records give the forms so found, but a film with no such start may have missed as much.", "With hydrogen on the faces, the levels depend on which of several nearly tied arrangements is lowest. In 33 of our first 94 watered films with several forms, those within 0.1 eV of each other differed by over 0.5 eV in the vacuum's step, and by up to 1.9 eV, or 30% of an ionisation energy.", "In PBEsol, Quantum ESPRESSO's energies for each area differ from VASP's by 1.1% on average, in 82 of our bare films.", "On average over the 319 of our bare ZrO2 films that had both, one-shot HSE06 differs from self-consistent HSE06 by 0.2% in the energy for each area, +0.05 eV (+0.6%) in the ionisation energy and +0.12 eV (+2.4%) in the gap."], "thickness_at_the_crystal's_density_nm": 1.59, "r²SCAN+rVV10_phase": "Of the 78 bonds that its middle has as cut, it has broken 0, and it has made 0 new. As vectors they lie 0.04 Å from the crystal's. The coordination there is 6.7. So it keeps its phase.", "energies": {"about": "The film's energy over that of its crystal and the gases, for the area of its two faces, so it's their mean. The cell takes up 4 H2O, as free molecules at 0 K.", "surface_energy_J_per_m2": {"r²SCAN+rVV10": 0.221, "r²SCAN": 0.114, "PBEsol": 0.07, "LDA": -0.031, "one-shot HSE06": 0.129, "spread_as_percent_of_the_main_value": 114}, "the_compound's_usual_phase": "monoclinic (P2₁/c)", "the_film's_energy_over_that_phase's_crystal_and_the_gases_meV_per_cation": {"r²SCAN+rVV10": 61.1, "r²SCAN": 31.4, "PBEsol": 19.3, "LDA": -8.7, "one-shot HSE06": 35.7}, "coverage": "5.65 × (H2O taken up) per nm²", "energy_of_the_change_from_the_bare_film_eV": {"for": "each (H2O taken up)", "r²SCAN+rVV10": -1.582, "r²SCAN": -1.492, "PBEsol": -1.404, "LDA": -1.71, "one-shot HSE06": -1.367, "methods_agree_on_the_sign": "yes"}}, "r²SCAN+rVV10_stress": {"about": "The film's stress beyond its crystal's, as the mean of its two faces. It's positive where a face would shrink, and x is along the cell's first axis.", "surface_stress_N_per_m": {"xx": 0.65, "yy": 1.14, "xy": 0.01}}, "levels_eV": {"the_top's_vacuum_over_the_bottom's": {"r²SCAN+rVV10": 0.0, "r²SCAN": 0.0, "PBEsol": 0.0, "LDA": 0.0}, "about_the_edges": "Against the vacuum beside each face. The film's own edges are its last filled and first empty levels, wherever in the film they lie. The crystal's edges are those of the bulk, placed by the mean potential at the middle layers' cations, so they leave out surface states and confinement.", "the_film's_own_edges": {"r²SCAN+rVV10": {"top": {"ionisation_energy": 6.61, "electron_affinity": 2.38}, "bottom": {"ionisation_energy": 6.61, "electron_affinity": 2.38}, "gap": 4.23}, "one-shot HSE06": {"top": {"ionisation_energy": 7.35, "electron_affinity": 1.94}, "bottom": {"ionisation_energy": 7.35, "electron_affinity": 1.94}, "gap": 5.41}}, "the_crystal's_edges": {"r²SCAN+rVV10": {"top": {"ionisation_energy": 6.58, "electron_affinity": 2.44}, "bottom": {"ionisation_energy": 6.59, "electron_affinity": 2.44}, "gap": 4.14}, "one-shot HSE06": {"top": {"ionisation_energy": 7.32, "electron_affinity": 2.0}, "bottom": {"ionisation_energy": 7.32, "electron_affinity": 2.01}, "gap": 5.31}}, "change_in_the_crystal's_ionisation_energy_from_the_bare_film_as_the_faces'_mean": {"r²SCAN+rVV10": -0.08, "one-shot HSE06": -0.09, "methods_agree_on_the_sign": "yes"}}, "r²SCAN+rVV10_structure": {"about": "Coordinations are Hoppe's effective ones, with their weighted bond lengths. An anion's charge is Bader's, with its hydrogens'. A face's anions are those down to 1.2 Å under its outer layer of cations.", "space_group_within_0.05_A": "P2_1", "its_cut_leaves_two_like_faces": true, "the_crystal": {"coordination": 6.7, "bond_A": 2.143, "bader_charge_e": 2.67, "anions": ["4 O on 3 cations at 2.10 Å, -1.31 e", "4 O on 4 cations at 2.21 Å, -1.36 e"]}, "layers_of_cations_from_the_top": {"coordination": [6.2, 6.8, 6.7, 6.7, 6.7, 6.7, 6.8, 6.2], "bond_A": [2.125, 2.144, 2.144, 2.143, 2.143, 2.143, 2.144, 2.125], "bader_charge_e": [2.67, 2.67, 2.67, 2.67, 2.67, 2.67, 2.67, 2.67]}, "spacings_between_them_A": [1.901, 2.022, 1.985, 1.982, 1.986, 2.019, 1.901], "their_changes_from_the_crystal's_percent": [-4.1, 2.0, 0.1, 0.0, 0.2, 1.9, -4.1], "each_face's_anions_and_any_foreign_ones_inside": {"top": ["4 O on 3 cations at 2.11 Å, -1.32 e", "1 OH on 1 cation at 2.01 Å, -0.68 e", "1 OH on 2 cations at 2.26 Å, -0.70 e", "1 OH2 on 1 cation at 2.29 Å, +0.01 e"], "bottom": ["4 O on 3 cations at 2.11 Å, -1.32 e", "1 OH on 1 cation at 2.01 Å, -0.68 e", "1 OH on 2 cations at 2.26 Å, -0.70 e", "1 OH2 on 1 cation at 2.29 Å, +0.01 e"]}, "cell_A": [[5.234, 0.0, 0.0], [0.0, 6.76, 0.0], [0.0, 0.0, 33.4]], "fractional_positions": {"H": "0.0631 0.2196 0.7906; 0.8913 0.8141 0.7661; 0.5051 0.7293 0.7426; 0.4791 0.5049 0.7396; 0.9804 0.0142 0.2605; 0.0057 0.7899 0.2574; 0.3922 0.7053 0.2338; 0.5657 0.2999 0.2094", "O": "0.0042 0.1111 0.7746; 0.3739 0.6243 0.7426; 0.8398 0.7967 0.7385; 0.7623 0.3875 0.7114; 0.2334 0.3193 0.7007; 0.1789 0.8939 0.6846; 0.6675 0.0587 0.6760; 0.7494 0.6476 0.6536; 0.2631 0.5792 0.6443; 0.3348 0.1563 0.6217; 0.8373 0.3227 0.6168; 0.7562 0.9046 0.5929; 0.2395 0.8351 0.5853; 0.1600 0.4187 0.5614; 0.6592 0.5809 0.5572; 0.7399 0.1651 0.5335; 0.2562 0.0948 0.5259; 0.3372 0.6787 0.5020; 0.8372 0.8407 0.4980; 0.7562 0.4246 0.4739; 0.2400 0.3542 0.4664; 0.1593 0.9384 0.4426; 0.6602 0.1006 0.4384; 0.7398 0.6843 0.4146; 0.2565 0.6148 0.4070; 0.3378 0.1967 0.3831; 0.8355 0.3632 0.3782; 0.7636 0.9402 0.3556; 0.2499 0.8717 0.3463; 0.1676 0.4607 0.3239; 0.6791 0.6254 0.3153; 0.7338 0.2001 0.2992; 0.2629 0.1318 0.2885; 0.3406 0.7225 0.2614; 0.8747 0.8951 0.2575; 0.5059 0.4083 0.2253", "Zr": "0.9661 0.1069 0.7148; 0.0413 0.5962 0.6982; 0.5408 0.3493 0.6583; 0.4579 0.8703 0.6409; 0.9563 0.6110 0.5967; 0.0397 0.1286 0.5814; 0.5392 0.8718 0.5377; 0.4567 0.3876 0.5215; 0.9568 0.1315 0.4783; 0.0393 0.6477 0.4623; 0.5400 0.3909 0.4184; 0.4568 0.9082 0.4031; 0.9584 0.6492 0.3591; 0.0414 0.1703 0.3416; 0.5419 0.9231 0.3017; 0.4666 0.4123 0.2851"}}, "run_times": ["a crystal's r²SCAN+rVV10 relaxation in VASP, with steps from PET-MAD (12 atoms): 274 s on 16 vCPUs (AMD EPYC).", "a search of the faces with the learned potential PET-MAD, 5 runs (48 to 60 atoms): 136 to 354 s each on 16 vCPUs (AMD EPYC, Intel Xeon).", "a film's r²SCAN+rVV10 relaxation in VASP, with steps from PET-MAD, 4 runs (48 to 60 atoms): 572 to 1,374 s each on 16 vCPUs (AMD EPYC, Intel Xeon).", "relaxations with the learned potential PET-MAD, 2 runs (48 to 60 atoms): 42 s each on 8 vCPUs (AMD EPYC).", "a film's single points in VASP, in r²SCAN+rVV10, r²SCAN, PBEsol and the LDA, with Bader's charges by critic2, 2 runs (48 to 60 atoms): 662 to 763 s each on 16 vCPUs (AMD EPYC).", "a film's one-shot HSE06 single point in VASP, after one in r²SCAN+rVV10, 2 runs (48 to 60 atoms): 820 to 1,135 s each on 16 vCPUs (AMD EPYC).", "a crystal's single points in VASP, in r²SCAN+rVV10, r²SCAN, PBEsol and the LDA, with Bader's charges by critic2 (12 atoms): 153 s on 8 vCPUs (AMD EPYC).", "a crystal's one-shot HSE06 single point in VASP, after one in r²SCAN+rVV10, 2 runs (12 atoms): 177 to 197 s each on 8 vCPUs (AMD EPYC).", "a crystal's single points in VASP, in r²SCAN+rVV10, r²SCAN, PBEsol and the LDA, with Bader's charges by critic2 (12 atoms): 179 s on 16 vCPUs (AMD EPYC).", "a film's HSE06 single point in VASP, after one in r²SCAN+rVV10 (48 atoms): 4,230 s on 32 vCPUs (Intel Xeon).", "a crystal's HSE06 single point in VASP, after one in r²SCAN+rVV10 (12 atoms): 1,122 s on 16 vCPUs (AMD EPYC).", "a molecule's r²SCAN+rVV10 relaxation in VASP, and its single points in the other functionals (3 atoms): 457 s on 16 vCPUs (AMD EPYC)."]}